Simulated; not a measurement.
{"molecule": "Hf(SiMe3)(OMe)3", "what": "The cross section and rate for the ionisation of trimethoxo(trimethylsilyl)hafnium by electrons, with its polarisability, in the gas", "formula": "C6H18HfO3Si", "ligands": {"SiMe3": "trimethylsilyl", "OMe": "methoxo"}, "about": "Each species is calculated as one molecule in vacuum, in its lowest form found. Molecules are chosen to fill series, and some have never been made.", "series": ["The ions of M(SiMe3)(OMe)3, in the gas", "The ions of Hf(OMe)3X, in the gas"], "method": {"structure": "The lowest form found of the neutral, a singlet, from starts that the learned potential OrbMol-v2 proposed. It was relaxed in ωB97X-D3(BJ), in PySCF.", "cross_section": "The binary-encounter-Bethe (BEB) model of Kim and Rudd (Phys. Rev. A 50, 3954), a formula with no fitted constant, on the binding and kinetic energies of Hartree–Fock orbitals from PySCF 2.15.1. Those are in def2-TZVP. The level with the largest share (98%) of the orbital that ωB97X-D3(BJ)'s ion lacks is moved to ωB97M-V's vertical ionisation energy, as is any that lies above that, and the others keep Hartree–Fock's energies, which are often too deep. The rates depend strongly on those levels, so they're rougher than the peak. It's the total over all the ions that a collision gives, but leaves out excitation followed by autoionisation. Orbitals of like energies are listed together. Atoms beyond Ne have that basis uncontracted, and SBKJC core potentials, after Huo and Kim (Chem. Phys. Lett. 319, 576). Ionisation from those cores is left out.", "on_G₀W₀'s_levels": "The same sum, on ωB97X-D3(BJ)'s orbitals in that basis, with their binding energies from PySCF's G₀W₀ (density-fitted, by analytic continuation), and with no level moved. Each estimates a band of the photoelectron spectrum, without spin–orbit coupling, though beyond about 20 eV a real band often breaks up into satellites. Levels that DFT puts deeper than 40 eV only keep DFT's energies, and are marked so. A level's make-up is Löwdin's, in the free atoms' orbitals.", "dipole_and_polarisability": "ωB97M-V without its VV10 term, in PySCF, with all electrons in x2c-TZVPPall and diffuse functions. The polarisability is the electronic part alone, from the dipole in small static fields."}, "checks_against_measurements": ["On 1 measured peak cross section of a transition metal's compound, BEB on Hartree–Fock's levels is off by 0.30 Å² (2.0%), but that is too few to judge. BEB on G₀W₀'s levels is off by 9.7%.", "The rates, and the cross sections away from the peak, aren't checked.", "On 23 measured first photoelectron bands of transition metals' compounds (mostly closed shells), G₀W₀ is off by a mean of 0.25 eV (2.6%) and at most 0.7 eV, which passes the limit of 5% that was set beforehand. Their deeper levels aren't checked.", "On 16 measured polarisabilities (of hydrides, halides, three metallocenes and OsO4), ωB97M-V is off by a mean of 0.31 Å³ (3.6%), which passes the limit of 6% that was set beforehand, as do its trends. It had no case like this one, so this counts as unchecked."], "vertical_ionisation_energy_eV": {"ωB97M-V": 7.75, "PBE0-D3(BJ)": 7.51, "r²SCAN-D4": 7.37, "B2GP-PLYP-D3(BJ)": 7.58}, "Hartree–Fock_orbitals_[binding_eV,kinetic_eV,electrons]": [[8.5, 21.8, 2, "moved to the ionisation energy"], [11.0, 28.5, 4], [11.8, 53.8, 2], [12.1, 49.9, 6], [12.5, 46.9, 4], [13.8, 26.5, 2], [14.1, 25.6, 4], [14.8, 23.5, 6], [16.3, 19.3, 2], [16.5, 43.9, 4], [16.8, 35.1, 8], [17.1, 42.9, 4], [17.3, 49.4, 2], [24.5, 32.9, 4], [24.6, 43.8, 6], [25.6, 28.4, 2], [35.5, 71.0, 6], [45.0, 43.4, 6], [81.3, 33.1, 2], [305.6, 436.0, 12], [558.9, 794.4, 6]], "BEB_cross_section_Å²": {"8 eV": 0.0739, "10 eV": 0.7, "12 eV": 1.48, "15 eV": 4.09, "20 eV": 10.3, "30 eV": 19.6, "50 eV": 27.4, "70 eV": 29.2, "100 eV": 28.6, "200 eV": 22.9, "500 eV": 13.6, "1000 eV": 8.24}, "its_peak": {"eV": 76, "Å²": 29.2}, "BEB_rate_coefficient_for_Maxwellian_electrons_m³_per_s": {"kT = 2 eV": {"value": 9.8e-16, "with_the_methods'_highest_and_lowest_ionisation_energies": [9.8e-16, 1.2e-15]}, "kT = 3 eV": {"value": 6.5e-15, "with_the_methods'_highest_and_lowest_ionisation_energies": [6.5e-15, 7.2e-15]}, "kT = 5 eV": {"value": 3.9e-14, "with_the_methods'_highest_and_lowest_ionisation_energies": [3.9e-14, 4.1e-14]}, "kT = 10 eV": {"value": 2e-13, "with_the_methods'_highest_and_lowest_ionisation_energies": [2e-13, 2e-13]}}, "on_G₀W₀'s_levels": {"G₀W₀_levels_[binding_eV,kinetic_eV,electrons,make-up]": [[7.8, 22.7, 2, "42% Si 3p"], [10.2, 30.6, 4, "65% C 2p"], [10.3, 57.6, 2, "76% O 2p"], [10.7, 51.6, 6, "65% O 2p"], [11.2, 48.9, 4, "56% O 2p"], [13.1, 26.5, 6, "59% C 2p, 39% H 1s"], [13.8, 23.8, 6, "58% C 2p, 34% H 1s"], [14.8, 20.3, 2, "52% C 2p, 27% Si 3s"], [15.2, 41.7, 4, "40% C 2p, 35% O 2p"], [15.4, 33.6, 8, "47% C 2p, 24% O 2p"], [15.5, 45.3, 4, "43% O 2p, 30% C 2p"], [15.8, 50.0, 2, "52% O 2p, 23% C 2p"], [21.4, 33.8, 4, "51% C 2s, 38% H 1s"], [21.9, 45.8, 6, "36% C 2s, 31% H 1s"], [22.3, 28.6, 2, "49% C 2s, 33% H 1s"], [30.1, 71.3, 6, "63% O 2s"], [40.7, 43.1, 6, "95% Hf 5p", "DFT's"], [72.7, 33.5, 2, "97% Hf 5s", "DFT's"], [279.6, 435.5, 12, "99% C 1s", "DFT's"], [522.6, 793.8, 6, "100% O 1s", "DFT's"]], "BEB_cross_section_Å²": {"8 eV": 0.0533, "10 eV": 0.653, "12 eV": 2.26, "15 eV": 5.79, "20 eV": 13.4, "30 eV": 23.9, "50 eV": 32.1, "70 eV": 33.7, "100 eV": 32.7, "200 eV": 25.9, "500 eV": 15.2, "1000 eV": 9.2}, "its_peak": {"eV": 72, "Å²": 33.7}, "BEB_rate_coefficient_for_Maxwellian_electrons_m³_per_s": {"kT = 2 eV": 1.3e-15, "kT = 3 eV": 8.6e-15, "kT = 5 eV": 5e-14, "kT = 10 eV": 2.5e-13}, "agreement": "Its first level, at 7.81 eV, is 1% above ωB97M-V's vertical ionisation energy. Its peak is 15% above that on Hartree–Fock's levels, and its rate at kT = 3 eV is 32% above theirs."}, "in_ωB97M-V": {"dipole_moment_D": 2.71, "mean_polarisability_Å³": 24.8}, "atoms_in_ωB97X-D3(BJ)_Å": "Hf 0.000 0.000 0.000; C -3.648 -0.206 1.193; Si -2.077 -1.261 1.220; C -1.700 -1.641 3.036; C -2.501 -2.906 0.388; H -4.483 -0.726 1.693; H -3.962 0.019 0.161; H -3.492 0.755 1.710; H -2.553 -2.146 3.520; H -1.489 -0.720 3.603; H -0.821 -2.299 3.131; H -2.783 -2.758 -0.667; H -1.643 -3.598 0.409; H -3.346 -3.401 0.897; C -0.857 0.205 -3.198; O -0.559 0.115 -1.837; H -0.890 1.260 -3.523; H -1.841 -0.250 -3.407; H -0.098 -0.321 -3.803; C 0.210 2.944 1.514; O 0.089 1.686 0.922; H -0.586 3.095 2.264; H 0.127 3.744 0.758; H 1.185 3.047 2.022; C 2.630 -1.950 0.542; O 1.489 -1.176 0.317; H 3.064 -2.295 -0.413; H 3.398 -1.370 1.083; H 2.379 -2.838 1.147", "run_times": ["ωB97X-D3(BJ) relaxations of a neutral species, with its vibrations, and its single points in four functionals and with spin–orbit coupling, and its ions at that structure, its Hartree–Fock orbitals and its dipole in small fields, in PySCF (29 atoms): 1,594 s on 16 vCPUs (AMD EPYC).", "ωB97X-D3(BJ) single points of a neutral and its cation, with the neutral's Hartree–Fock orbitals and G0W0 levels, in PySCF (29 atoms): 306 s on 16 vCPUs (Intel Xeon)."]}